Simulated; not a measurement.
{"formula": "CuInTeS", "space_group": "I2_12_12_1", "property": "Raman spectrum", "method": {"name": "harmonic modes at Γ, from force constants by displacements in r²SCAN+rVV10, and Born charges and Raman tensors by perturbation theory in r²SCAN, with Placzek's formula for a powder's areas at 532 nm and 300 K, off resonance", "program": "The DFT code, with our own scripts for the modes, their symmetries and their areas", "known_error": "In our tests on 40 insulators, half of 110 measured Raman lines were met within 1.4%, and nine in ten within 7%."}, "notes": ["Strongest means of largest area. Widths aren't calculated, and a narrow line may stand taller.", "Only a few kinds of bond are examined in naming a mode's motion, so it may also stretch others.", "Copper's filled 3d levels lie too high in r²SCAN, which often makes the gap far too narrow, so the electrons' response may be several times too large.", "Stability away from Γ wasn't calculated.", "The values leave out spin–orbit coupling.", "The remaining notes are on the crystal's structure and ground state.", "The ground state's two gaps alone don't show whether spin–orbit coupling has inverted the bands.", "r²SCAN+rVV10 puts Cu's and Ag's filled d levels too high, so such a compound's gap is typically 0.6 to 1.1 eV too narrow, and can close."], "caution": "Some of these results are doubtful; see the notes after them.", "structure": {"cell": {"a": 5.834, "b": 5.889, "c": 11.711}, "sites": [["Cu", "4c", 0, 0.25, 0.1512], ["In", "4c", 0, 0.25, 0.6344], ["Te", "4b", 0.25, 0.4557, 0], ["S", "4a", 0.2295, 0, 0.25]], "relaxed_in": "r²SCAN+rVV10", "starting_structure": "a calculated one, made by putting other elements into a structure from the Materials Project or the Crystallography Open Database and relaxing it with the learned potential PET-OMat"}, "values": {"lines_allowed_by_symmetry": 21, "strongest_line_cm-1": null, "strongest_line_percent_of_area": null, "strongest_line_efficiency_1e-9_per_cm_per_sr": null, "total_efficiency_1e-9_per_cm_per_sr": null, "lines": [{"frequency_cm-1": 56, "symmetry": "B3", "area_percent_of_strongest": null, "kinetic_energy_and_motion": "Cu 42%, In 30%, Te 19%"}, {"frequency_cm-1": 57, "symmetry": "B2", "area_percent_of_strongest": null, "kinetic_energy_and_motion": "In 41%, Cu 32%, Te 16%"}, {"frequency_cm-1": 65, "symmetry": "B3", "area_percent_of_strongest": null, "kinetic_energy_and_motion": "Te 46%, In 34%, Cu 19%"}, {"frequency_cm-1": 66, "symmetry": "B1", "area_percent_of_strongest": null, "kinetic_energy_and_motion": "Cu 34%, In 32%, Te 31%"}, {"frequency_cm-1": 76, "symmetry": "A", "area_percent_of_strongest": null, "kinetic_energy_and_motion": "In 38%, Te 30%, Cu 29%"}, {"frequency_cm-1": 81, "symmetry": "B2", "area_percent_of_strongest": null, "kinetic_energy_and_motion": "Cu 44%, In 42%"}, {"frequency_cm-1": 125, "symmetry": "B2", "area_percent_of_strongest": null, "kinetic_energy_and_motion": "Cu 86%"}, {"frequency_cm-1": 142, "symmetry": "B3", "area_percent_of_strongest": null, "kinetic_energy_and_motion": "Cu 60%, In 31%"}, {"frequency_cm-1": 143, "symmetry": "A", "area_percent_of_strongest": null, "kinetic_energy_and_motion": "Cu 69%, In 16%"}, {"frequency_cm-1": 149, "symmetry": "B3", "area_percent_of_strongest": null, "kinetic_energy_and_motion": "Cu 56%, Te 41%"}, {"frequency_cm-1": 154, "symmetry": "B1", "area_percent_of_strongest": null, "kinetic_energy_and_motion": "Te 57%, Cu 41%"}, {"frequency_cm-1": 164, "symmetry": "B1", "area_percent_of_strongest": null, "kinetic_energy_and_motion": "Te 71%, In 26%"}, {"frequency_cm-1": 167, "symmetry": "A", "area_percent_of_strongest": null, "kinetic_energy_and_motion": "Te 54%, In 40%"}, {"frequency_cm-1": 184, "symmetry": "B3", "area_percent_of_strongest": null, "kinetic_energy_and_motion": "In 53%, Te 47%"}, {"frequency_cm-1": 185, "symmetry": "B2", "area_percent_of_strongest": null, "kinetic_energy_and_motion": "In 61%, Te 38%"}, {"frequency_cm-1": 255, "symmetry": "B2", "area_percent_of_strongest": null, "kinetic_energy_and_motion": "S 78%, Cu 16%; stretches Cu–S"}, {"frequency_cm-1": 259, "symmetry": "B1", "area_percent_of_strongest": null, "kinetic_energy_and_motion": "S 90%; stretches Cu–S"}, {"frequency_cm-1": 269, "symmetry": "B3", "area_percent_of_strongest": null, "kinetic_energy_and_motion": "S 80%, In 15%; stretches Cu–S"}, {"frequency_cm-1": 276, "symmetry": "B2", "area_percent_of_strongest": null, "kinetic_energy_and_motion": "S 87%"}, {"frequency_cm-1": 279, "symmetry": "A", "area_percent_of_strongest": null, "kinetic_energy_and_motion": "S 92%"}, {"frequency_cm-1": 281, "symmetry": "B1", "area_percent_of_strongest": null, "kinetic_energy_and_motion": "S 93%"}], "optical_modes_by_where_symmetry_allows_them": {"Raman": "4A", "Raman and infrared": "5B1 + 6B2 + 6B3"}, "mean_electronic_permittivity": null}, "ground_state": {"method": "r²SCAN+rVV10", "program": "dft", "energy_above_hull_meV_per_atom": 47, "magnetic_order": "none"}, "notes_on_the_results": {"notes": ["In r²SCAN+rVV10 the crystal has almost no gap, so any laser would be in resonance.", "In r²SCAN+rVV10 the least direct gap is only 0.21 eV, under our limit of 0.3 eV, below which the response to a field may not be converged.", "In r²SCAN+rVV10 the least direct gap is only 0.21 eV, under our limit of 0.7 eV, below which a response of third order depends strongly on the gap, and may not be converged. So the lines' areas, the permittivity and any longitudinal frequency are unsettled, and nothing that rests on them counts as a value.", "By the unsettled areas, the line of largest area, at 167 cm⁻¹ and of symmetry A, has an efficiency of 97057 × 10⁻⁹ per cm and steradian, and 36% of the area of all the transverse lines. Together, they have 270111 × 10⁻⁹ per cm and steradian.", "The line at 279 cm⁻¹ is 94% as strong as the strongest, so a small error could make them change places.", "In the vibration at 167 cm⁻¹, with the largest move of an atom taken as 0.1 Å, the first-order changes of length include +0.04 Å for Cu–S (2.30 Å long), +0.04 Å for Cu–Te (2.59 Å long) and −0.11 Å for In–Te (2.76 Å long).", "With a least direct gap of only 0.21 eV in r²SCAN+rVV10, the Raman strengths are rough, and in our test a gap of 1.2 eV gave ZnO the wrong strongest line. They grow fast as a gap narrows, so any error in the gap shows in them, and a laser of 2.33 eV that is near the real gap, or above it, gives other strengths, by resonance.", "Polar modes are given at their transverse frequencies, with only the Raman area that is scattered within about 15 cm⁻¹ of those. Their longitudinal and oblique waves scatter at other frequencies, up to 292 cm⁻¹, and are left out of the lines, the total and the shares."]}, "run_times": {"this_property": ["r²SCAN+rVV10 finite-difference Γ-point phonons with their ground state, 2 runs (8 atoms): 1.7 min (200 k-points) and 4.5 min (720 k-points) on 16 vCPUs (AMD EPYC).", "r²SCAN DFPT permittivity and Born charges with their ground state (8 atoms, 200 k-points, 600-point k-mesh for the density and further k-points of its own for the field's response): 8.3 min on 4 vCPUs (Intel Xeon 6975P-C).", "r²SCAN DFPT Raman tensors and χ⁽²⁾ with their ground state (8 atoms, 4×4×4 k-mesh, 8×8×8 k-mesh for the density and further k-points of its own for the field's response): 37 min on 16 vCPUs (AMD EPYC).", "Together these used 12 vCPU-hours."]}}